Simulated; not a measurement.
{"defect": "a vacancy of In", "place": "3.5 Å into the InP from interface 1, the upper cation-terminated (001) face of InP under Al₂O₃", "stack": "Al₂O₃ on In-terminated InP(001)", "series": ["the In vacancy in a stack of Al₂O₃ on In-terminated InP(001), by its depth at interface 1, the upper cation-terminated (001) face of InP under Al₂O₃"], "model": "The clean cell has 262 atoms and is 11.8 × 11.8 Å in the plane. It repeats 19 Å of InP and 13 Å of amorphous Al₂O₃, with no vacuum. The cell is a periodic stack of 19 Å of InP(001), at its own r²SCAN lattice in the plane, and 13 Å of amorphous Al₂O₃, of about 3.2 g/cm³. The channel's two faces have 34 In–O and 2 In–H bonds. The film has just enough oxygen to close every shell. The learned potentials NEP89 and PET-MAD melted the film and cooled it over about 140 ps, with restraints that kept the faces' chosen bonds, the layers and a small dipole, and kept it from crystallising. It was chosen from several such quenches for a clean gap and a weak field in the channel, in r²SCAN, as Al₂O₃ on cation-terminated In₀.₅Ga₀.₅As(001), whose elements were then changed. r²SCAN made and undid 12 defects in it, to let it settle, and relaxed its atoms and its period. A real interface has many local structures, and this is only one model. The disorder of so small a cell leaves a built-in field of about 0.5 V/nm in the film, in HSE06, which shifts its levels with depth.", "method": "Plane-wave PAW DFT in our DFT code, with waves that fade out about a cutoff of 510 eV and end at 561, the one k-point (¼, ¼, ¼) and 0.01 eV of Gaussian smearing. The meta-GGA r²SCAN and the screened hybrid HSE06 each relaxed all the atoms, at a fixed lattice. The learned potential PET-MAD, which knows no charge, relaxed 72 starts near this site and proposed 24 forms. Rough neutral single points, and then the relaxed states' orbitals, suggested which charges could be stable with the Fermi level between about -0.2 and 1.6 eV on HSE06's scale below. No charge past ±4 was tried, nor past ±2 in a cell that differs from the clean one only by an O atom or an added H. r²SCAN relaxed the likeliest forms, and some that were built by rule, with the charge +1, 0, −1, −2 or −3. In each charge that it held, it also relaxed any new form among the lowest two that another learned potential found from those forms and 32 or more distortions. That search had two rounds, whose starts and forms are counted together, repeats included. The second had more and other distortions, and handed up to twice as many forms to r²SCAN. HSE06 relaxed the lowest of them and further starts, with the charge +1, 0, −1, −2 or −3. Each charge's lowest state was then solved again, in every functional, with a free spin and a search for lower electronic states. A charge counts only if it stays at the defect. Its periodic images are removed by this study's own solution of Komsa and Pasquarello's model, with a Gaussian charge and a fitted dipole between layers of calculated permittivity, lined up at the far atoms. As a check, HSE06 relaxed each state again in a cell of twice the area, without that search. A layer's band edges are calculated apart, in the same functional on a k-mesh, and lined up by the potential at its inner atoms. They are the bulk material's, and lack a thin layer's confinement, though a monolayer's are those of the lone sheet. A crystal's have r²SCAN's shift from spin–orbit coupling, which nothing else has, and a glass's lie in the tails of its bands. No energy has vibrations or temperature.", "known_errors": "Against 10 measured levels of dangling bonds at Si and SiC under SiO₂, HSE06 was 0.58 eV off on average (28% of the gap). That failed our check, as it did no better between like cases than predicting no change. On Si its +1/0 levels were on average 0.31 eV too low (28%), and its 0/−1 levels 0.13 eV too high (12%). On SiC those of a C adatom over a second-layer C, which may not be the measured centre, were 2.01 eV too high (62%). Against 46 measured levels of main-group defects in bulk crystals, placed in the middle of such stacks' channels, HSE06 gave a value for 43, and was 0.13 eV off on average (7% of the gap). That missed our marks, but beat predicting no change between like cases. Against 24 measured levels of transition metals placed likewise, HSE06 was 0.18 eV off on average (13% of the gap). That passed our check. Against 9 measured levels in insulators, which are less surely assigned, HSE06 gave a value for 7, and was 0.54 eV off on average (8% of the insulator's calculated gap), mostly too low. That missed our marks, but beat predicting no change between like cases. Against 36 measured valence offsets at insulators, HSE06 was 0.73 eV off on average (36% of their size), mostly too low. That missed our marks, but beat predicting no change between like cases. HSE06's isotropic hyperfine couplings were a median of 22% from 9 measured ones. That missed our marks, but beat predicting no change between like cases. This stack's HSE06 barrier for electrons from the valence edge of InP into amorphous Al₂O₃, as a mean over its interfaces, is 0.16 eV (4%) over the median of 2 laboratories' measurements, which span 0.6 eV. A 4×4 k-mesh moved r²SCAN's formation energies of seven defects by up to 0.03 eV (about 1%) in a stack on Si that is 12 Å wide, and a Si vacancy's by 0.18 eV (about 5%) in one of 11 Å. The search for forms had one round unless the method says two, and it can miss a lower one, above all in a glass. After one round, a harder search put some charge over 0.1 eV lower in r²SCAN in 18 of 70 random defects, by 0.55 eV on average (19% of those formation energies) and up to 1.3. After two, a third round did so in 8 of 50 others, by 0.47 eV on average (23% of those formation energies) and up to 1.0. A state with fewer than two unpaired electrons had our DFT code's light search for lower electronic states, and its standard one lowered none of 180 such states. In 139 defects, VASP's r²SCAN levels on the same structures differed by 0.02 eV on average (0.8% of the first layer's HSE06 gap).", "notes": ["In HSE06's charge +1 and 0 a neighbouring P has moved into the vacant site and left its own, which makes another defect. So a level between such a charge and another joins two different defects.", "In HSE06 these atoms have left their sites in the clean stack, by up to 2.4 Å: in charge −1, P94. The energies and levels of such a charge include that rearrangement.", "In charge 0, −1 and −2 the atoms ended in different forms in HSE06 and r²SCAN, so part of their difference is one of structure.", "At a level outside the gap of InP, one of the two charges would in time give its carrier to those bands. It stays at the defect here, since this thin cell's gap is wider or its own atoms hold it.", "In the cell of twice the area, the stack rearranged far from the defect in charge +1, 0 and −1, so that gives no check."], "conventions": "Edges, levels and orbitals count from each functional's own valence edge of InP, where that layer comes nearest to the defect. A formation energy has the Fermi level there, and exchanges atoms with tetragonal In. A solid element has its r²SCAN structure, a dense k-mesh, and no spin unless it's Cr, Mn, Fe, Co or Ni. A hybrid's energy for a metal is a doubtful zero, as the program often warned there of an unstable state, and its search lowered Co and Ni by 0.1 to 0.3 eV an atom. Atoms keep their numbers in the clean stack. The near atoms' places count from the defect's centre, with z across the layers. Each is at its periodic image nearest that, so a bond may cross the cell's edge. An IAO charge is an atom's charge in our DFT code's intrinsic atomic orbitals. A distortion includes any shift of whole layers against each other, which so small a cell can exaggerate.", "the_site_in_the_clean_stack_in_HSE06": {"atoms": [{"atom": "In81", "bonds_angstrom": ["P 2.561", "P 2.576", "P 2.577", "P 2.585"], "bond_angles_degrees": [105.5, 108.4, 109.8, 109.9, 111.5, 111.6], "iao_charge": 0.33}], "distances_between_its_neighbours_angstrom": [4.1, 4.18, 4.2, 4.23, 4.25, 4.26]}, "band_edges_eV": {"HSE06": {"InP": {"valence": 0.0, "conduction": 1.32}, "amorphous Al₂O₃": {"valence": -1.75, "conduction": 3.69}}, "HISS": {"InP": {"valence": 0.0, "conduction": 1.7}, "amorphous Al₂O₃": {"valence": -2.21, "conduction": 4.29}}, "TASK": {"InP": {"valence": 0.0, "conduction": 1.78}, "amorphous Al₂O₃": {"valence": -1.28, "conduction": 4.83}}, "r²SCAN": {"InP": {"valence": 0.0, "conduction": 1.0}, "amorphous Al₂O₃": {"valence": -1.18, "conduction": 3.19}}, "G₀W₀ from HSE06, in the bulk crystal, on HSE06's scale, with no like correction to the defect's levels": {"known_error": "G₀W₀'s edges aren't shown to be better than the hybrids'. It has no vertex terms or vibrations, its gap of Si is 1.41 eV, or 26% over the 1.12 measured at room temperature, and a start from r²SCAN made seven crystals' gaps 6 to 15% narrower.", "InP": {"valence": -0.57, "conduction": 0.9}}}, "lowest held charges as the Fermi level rises through the gap of InP": {"HSE06": ["+1"], "HISS": ["+1", "0", "−3"], "TASK": ["+1", "−3"], "r²SCAN": ["+1"]}, "charge_transition_levels": [{"charges": "+1/0", "eV": {"HSE06": 1.36, "HISS": 1.44, "TASK": 1.57, "r²SCAN": 1.07}, "against InP": {"over the conduction edge": ["HSE06", "r²SCAN"], "in the gap": ["HISS", "TASK"]}, "in_HSE06": {"both_charges_can_be_the_lowest": true, "note": "The two charges differ in their bonds, so the distortion and any relaxation energy include that rebonding, which may have a barrier.", "from the edges of InP, eV": {"over_valence": 1.36, "under_conduction": -0.03}, "from the edges of amorphous Al₂O₃, eV": {"over_valence": 3.1, "under_conduction": 2.34}, "at the fixed atoms of charge +1": {"vertical_level_eV": 1.77, "relaxation_energy_eV": 0.41}, "at the fixed atoms of charge 0": {"vertical_level_eV": 0.58, "relaxation_energy_eV": 0.78}}}, {"charges": "0/−1", "eV": {"HSE06": 1.46, "HISS": 1.72, "TASK": 1.34, "r²SCAN": 1.18}, "against InP": {"over the conduction edge": ["HSE06", "HISS", "r²SCAN"], "in the gap": ["TASK"]}, "in_HSE06": {"both_charges_can_be_the_lowest": false, "from the edges of InP, eV": {"over_valence": 1.46, "under_conduction": -0.14}, "from the edges of amorphous Al₂O₃, eV": {"over_valence": 3.2, "under_conduction": 2.23}, "at the fixed atoms of charge 0": {"vertical_level_eV": 1.81, "relaxation_energy_eV": 0.36}, "at the fixed atoms of charge −1": {"vertical_level_eV": 1.07, "relaxation_energy_eV": 0.39}}}, {"charges": "0/−3", "eV": {"HSE06": 1.45, "HISS": 1.65, "TASK": 1.17, "r²SCAN": 1.15}, "against InP": {"over the conduction edge": ["HSE06", "r²SCAN"], "in the gap": ["HISS", "TASK"]}, "in_HSE06": {"both_charges_can_be_the_lowest": true, "note": "The two charges differ in their bonds, so the distortion and any relaxation energy include that rebonding, which may have a barrier.", "from the edges of InP, eV": {"over_valence": 1.45, "under_conduction": -0.12}, "from the edges of amorphous Al₂O₃, eV": {"over_valence": 3.19, "under_conduction": 2.25}}}, {"charges": "−1/−2", "eV": {"HSE06": 1.8, "HISS": 1.84, "TASK": 1.27, "r²SCAN": 1.44}, "against InP": {"over the conduction edge": ["HSE06", "HISS", "r²SCAN"], "in the gap": ["TASK"]}, "in_HSE06": {"both_charges_can_be_the_lowest": false, "note": "The two charges differ in their bonds, so the distortion and any relaxation energy include that rebonding, which may have a barrier.", "from the edges of InP, eV": {"over_valence": 1.8, "under_conduction": -0.48}, "from the edges of amorphous Al₂O₃, eV": {"over_valence": 3.55, "under_conduction": 1.89}, "at the fixed atoms of charge −2": {"vertical_level_eV": 0.35, "relaxation_energy_eV": 1.45}}}, {"charges": "−2/−3", "eV": {"HSE06": 1.08, "HISS": 1.39, "TASK": 0.91, "r²SCAN": 0.85}, "against InP": {"in the gap": ["HSE06", "HISS", "TASK", "r²SCAN"]}, "in_HSE06": {"both_charges_can_be_the_lowest": false, "mass_weighted_distortion_angstrom_root_u": 4.7, "from the edges of InP, eV": {"over_valence": 1.08, "under_conduction": 0.24}, "from the edges of amorphous Al₂O₃, eV": {"over_valence": 2.83, "under_conduction": 2.61}, "at the fixed atoms of charge −2": {"vertical_level_eV": 1.54, "relaxation_energy_eV": 0.46}, "at the fixed atoms of charge −3": {"vertical_level_eV": 0.81, "relaxation_energy_eV": 0.27}, "eV in a cell of twice the area": 1.01}}], "U = E(q+1) + E(q−1) − 2E(q), in eV, by q": {"0": {"HSE06": 0.1, "HISS": 0.28, "TASK": -0.22, "r²SCAN": 0.11}, "−1": {"HSE06": 0.34, "HISS": 0.12, "TASK": -0.07, "r²SCAN": 0.26}, "−2": {"HSE06": -0.72, "HISS": -0.45, "TASK": -0.36}}, "charge_states": [{"charge": "+1", "formation_energy_eV": {"HSE06": 1.16, "HISS": 1.45, "r²SCAN": 1.52}, "in_HSE06": {"net_spin_moment_mu_B": 0, "atoms": [{"atom": "P78", "bonds_angstrom": {"P94": 2.274, "In67": 2.6, "In88": 2.638, "In70": 2.661}, "bond_angles_degrees": [101.3, 106.3, 107.9, 110.6, 111.8, 117.6], "iao_charge": -0.19, "iao_charge_in_the_clean_stack": -0.32}, {"atom": "P89", "bonds_angstrom": {"P94": 2.267, "In99": 2.558, "In84": 2.601, "In98": 2.637}, "bond_angles_degrees": [102.4, 103.2, 107.1, 110.7, 112.8, 119.4], "iao_charge": -0.2, "iao_charge_in_the_clean_stack": -0.33}, {"atom": "P94", "bonds_angstrom": {"P73": 2.26, "P89": 2.267, "P78": 2.274}, "bond_angles_degrees": [102.9, 107.7, 108.4], "iao_charge": 0.14, "iao_charge_in_the_clean_stack": -0.35}, {"atom": "P73", "bonds_angstrom": {"P94": 2.26, "In66": 2.594, "In65": 2.645, "In82": 2.648}, "bond_angles_degrees": [100.6, 106.5, 109.2, 109.4, 113.0, 116.9], "iao_charge": -0.19, "iao_charge_in_the_clean_stack": -0.32}, {"atom": "In86", "bonds_angstrom": {"P77": 2.568, "P95": 2.571, "P80": 2.667, "In102": 2.868}, "bond_angles_degrees": [95.1, 100.6, 101.1, 105.9, 106.7, 143.3], "iao_charge": 0.15, "iao_charge_in_the_clean_stack": 0.32}, {"atom": "In97", "bonds_angstrom": {"O109": 2.03, "O107": 2.091, "O112": 2.145, "P91": 2.553}, "bond_angles_degrees": [83.0, 96.4, 110.0, 111.4, 121.2, 137.4], "iao_charge": 1.08, "iao_charge_in_the_clean_stack": 0.86}, {"atom": "In102", "bonds_angstrom": {"H114": 1.738, "O108": 2.162, "P93": 2.767, "In86": 2.868}, "bond_angles_degrees": [100.3, 100.8, 103.1, 107.6, 108.4, 134.2], "iao_charge": 0.44, "iao_charge_in_the_clean_stack": 0.58}, {"atom": "In99", "bonds_angstrom": {"O105": 2.102, "O111": 2.149, "P89": 2.558, "P96": 2.697}, "bond_angles_degrees": [82.4, 103.5, 105.5, 107.9, 114.2, 141.4], "iao_charge": 0.9, "iao_charge_in_the_clean_stack": 1.0}], "distances_across_the_defect_angstrom": {"P94–P73": 2.26, "P89–P94": 2.27, "P78–P94": 2.27, "P89–P73": 3.54, "P78–P73": 3.66, "P78–P89": 3.68}, "new_bonds_angstrom": {"P73–P94": 2.26, "P78–P94": 2.27, "In86–In102": 2.87, "P89–P94": 2.27, "In97–O112": 2.15, "Al143–O184": 1.79}, "broken_bonds_angstrom": {"In86–P94": 4.07, "P94–In97": 5.11, "P94–In102": 4.01, "In99–O184": 3.1, "O112–Al143": 2.84}, "largest_move_of_a_host_atom_angstrom": {"within 5 Å": 2.67, "beyond": 1.22}, "localised_orbitals": [{"eV": 1.68, "spin": "both", "filling": 0.0, "share_on_the_near_atoms": 0.49, "largest_shares": {"P94": 0.08, "P78": 0.07, "P73": 0.07, "In88": 0.06}}, {"eV": 2.45, "spin": "both", "filling": 0.0, "share_on_the_near_atoms": 0.44, "largest_shares": {"P94": 0.1, "P73": 0.05, "P78": 0.04, "In67": 0.04}}], "included_correction_for_periodic_images_eV": 0.05, "near_atoms_angstrom": {"P94": [0.07, -0.05, -0.17], "P89": [1.54, 1.22, 1.01], "P78": [-1.17, 1.32, -1.48], "P73": [1.42, -1.26, -1.52], "H114": [-1.56, -0.11, 3.24], "In102": [-2.86, -0.92, 2.43], "In99": [0.4, 2.63, 2.81], "In98": [3.02, -0.43, 2.43], "In88": [-2.86, 2.73, -0.02], "In86": [-3.01, -2.69, 0.17], "O107": [1.48, -1.28, 3.59], "In65": [-0.04, -2.94, -2.94], "In70": [-2.84, -0.04, -3.04], "In82": [2.96, -2.96, -0.2], "In84": [3.03, 2.94, -0.24], "In67": [0.1, 2.97, -3.05], "In66": [2.99, 0.07, -3.11], "P96": [-1.37, 4.18, 1.5], "P91": [1.35, -4.33, 1.26], "P93": [-4.3, 1.25, 1.49], "P80": [-1.57, -4.31, -1.38], "O111": [1.43, 4.58], "P77": [-4.39, -1.44, -1.61], "In97": [1.14, -3.34, 3.6], "O105": [1.33, 4.48, 3.18], "O108": [-4.07, -1.92, 3.91], "O109": [-0.23, -3.34, 5.1], "P95": [-4.61, -4.36, 1.29], "O112": [2.71, -4.73, 4.05]}}, "higher_forms_without_the_electronic_search": {"HSE06": [{"eV_higher": 0.05, "net_spin_moment_mu_B": 0, "new_bonds_angstrom": {"P73–P94": 2.27, "P78–P94": 2.28, "In86–In102": 2.87, "P89–P94": 2.3, "In97–O112": 2.14, "In99–O137": 2.24, "Al143–O184": 1.79}, "broken_bonds_angstrom": {"In86–P94": 4.1, "P94–In97": 5.1, "P94–In102": 4.0, "P96–In99": 3.61, "In99–O184": 3.23, "O112–Al143": 2.89}}], "r²SCAN": [{"eV_higher": 0.06, "net_spin_moment_mu_B": 0, "new_bonds_angstrom": {"P73–P94": 2.27, "P78–P94": 2.28, "In86–In102": 2.87, "P89–P94": 2.31, "In97–O112": 2.15, "In99–O137": 2.26, "Al143–O184": 1.8}, "broken_bonds_angstrom": {"In86–P94": 4.07, "P94–In97": 5.08, "P94–In102": 3.99, "P96–In99": 3.54, "In99–O184": 3.23, "O112–Al143": 2.84}}, {"eV_higher": 0.21, "net_spin_moment_mu_B": 0, "new_bonds_angstrom": {"P73–P89": 2.3, "P78–P89": 2.29, "P89–P94": 2.21, "In97–O112": 2.16, "In98–In99": 2.85, "In99–O137": 2.19, "Al143–O184": 1.77}, "broken_bonds_angstrom": {"In84–P89": 4.6, "P89–In98": 4.13, "P89–In99": 4.43, "P94–In97": 3.89, "P96–In99": 4.08, "In99–O184": 3.6, "O112–Al143": 3.0}}, {"eV_higher": 0.38, "net_spin_moment_mu_B": 0, "new_bonds_angstrom": {"P78–P94": 2.24, "In86–In102": 3.0, "P89–P94": 2.25, "P94–H114": 1.46, "In97–O112": 2.15, "Al143–O184": 1.82}, "broken_bonds_angstrom": {"In86–P94": 4.34, "P94–In97": 5.13, "P94–In102": 3.47, "In99–O184": 3.01, "In102–H114": 4.05, "O112–Al143": 2.69}}, {"eV_higher": 1.06, "net_spin_moment_mu_B": 0, "new_bonds_angstrom": {"P73–P89": 2.29, "P78–P89": 2.27, "In84–In98": 3.01, "P89–P94": 2.27}, "broken_bonds_angstrom": {"In84–P89": 3.97, "P89–In98": 3.87, "P89–In99": 4.93}}, {"eV_higher": 1.38, "net_spin_moment_mu_B": 0, "new_bonds_angstrom": {"In66–In82": 3.01, "P73–P78": 2.27, "P73–P89": 2.28, "P73–P94": 2.28}, "broken_bonds_angstrom": {"In65–P73": 4.7, "In66–P73": 4.13, "P73–In82": 4.01}}, {"eV_higher": 1.74, "net_spin_moment_mu_B": 0, "new_bonds_angstrom": {"In67–In88": 3.13, "P73–P78": 2.29, "P78–P89": 2.28, "P78–P94": 2.28}, "broken_bonds_angstrom": {"In67–P78": 4.1, "In70–P78": 4.66, "P78–In88": 3.89}}, {"eV_higher": 2.29, "net_spin_moment_mu_B": 0, "new_bonds_angstrom": {"P94–P95": 2.23, "In97–O112": 2.16, "In99–O137": 2.19, "Al143–O184": 1.8}, "broken_bonds_angstrom": {"In86–P95": 3.14, "P94–In97": 4.17, "P96–In99": 3.85, "In99–O184": 3.33, "O112–Al143": 2.83}}]}}, {"charge": "0", "formation_energy_eV": {"HSE06": 2.52, "HISS": 2.89, "r²SCAN": 2.59}, "in_HSE06": {"net_spin_moment_mu_B": 1, "atoms": [{"atom": "P78", "bonds_angstrom": {"P94": 2.226, "In70": 2.588, "In67": 2.589, "In88": 2.671}, "bond_angles_degrees": [104.4, 104.9, 106.9, 109.4, 110.9, 119.7], "iao_charge": -0.17, "iao_charge_in_the_clean_stack": -0.32}, {"atom": "P89", "bonds_angstrom": {"In99": 2.423, "In98": 2.538, "In84": 2.548}, "bond_angles_degrees": [85.3, 94.0, 110.8], "iao_charge": -0.32, "iao_charge_in_the_clean_stack": -0.33}, {"atom": "P94", "bonds_angstrom": {"P78": 2.226, "P73": 2.233}, "bond_angles_degrees": [111.9], "iao_charge": 0.02, "iao_charge_in_the_clean_stack": -0.35}, {"atom": "P73", "bonds_angstrom": {"P94": 2.233, "In66": 2.586, "In65": 2.59, "In82": 2.65}, "bond_angles_degrees": [101.8, 102.6, 104.7, 112.1, 114.0, 120.4], "iao_charge": -0.17, "iao_charge_in_the_clean_stack": -0.32}, {"atom": "In86", "bonds_angstrom": {"P77": 2.569, "P95": 2.595, "P80": 2.675, "In102": 2.876}, "bond_angles_degrees": [93.7, 100.3, 100.5, 105.3, 107.3, 144.2], "iao_charge": 0.16, "iao_charge_in_the_clean_stack": 0.32}, {"atom": "In97", "bonds_angstrom": {"O109": 2.042, "O107": 2.072, "O112": 2.145, "P91": 2.544}, "bond_angles_degrees": [85.3, 97.4, 107.9, 114.3, 117.0, 135.7], "iao_charge": 1.06, "iao_charge_in_the_clean_stack": 0.86}, {"atom": "In102", "bonds_angstrom": {"H114": 1.729, "O108": 2.181, "P93": 2.771, "In86": 2.876}, "bond_angles_degrees": [99.6, 103.8, 104.3, 104.6, 109.0, 134.2], "iao_charge": 0.42, "iao_charge_in_the_clean_stack": 0.58}, {"atom": "P96", "bonds_angstrom": {"In104": 2.481, "In83": 2.524, "In88": 2.552}, "bond_angles_degrees": [95.1, 99.1, 102.8], "iao_charge": -0.35, "iao_charge_in_the_clean_stack": -0.31}], "distances_across_the_defect_angstrom": {"P78–P94": 2.23, "P94–P73": 2.23, "P89–P94": 2.83, "P78–P73": 3.7, "P89–P73": 3.74, "P78–P89": 3.99}, "new_bonds_angstrom": {"P73–P94": 2.23, "P78–P94": 2.23, "In86–In102": 2.88, "In97–O112": 2.14, "In99–O137": 2.19, "Al143–O184": 1.79}, "broken_bonds_angstrom": {"In86–P94": 3.66, "P94–In97": 5.21, "P94–In102": 3.91, "P96–In99": 3.8, "In99–O184": 3.29, "O112–Al143": 2.89}, "largest_move_of_a_host_atom_angstrom": {"within 5 Å": 2.56, "beyond": 0.87}, "hirshfeld_spins": {"P94": 0.44, "P89": 0.12}, "hyperfine_couplings_MHz": [{"atom": "P89", "isotope": "P-31", "isotropic": 945.0, "principal_values": [915.8, 931.7, 987.6]}, {"atom": "In99", "isotope": "In-115", "isotropic": 641.3, "principal_values": [622.1, 627.2, 674.7]}, {"atom": "P94", "isotope": "P-31", "isotropic": 268.3, "principal_values": [67.7, 74.1, 663.0]}, {"atom": "In70", "isotope": "In-115", "isotropic": 226.4, "principal_values": [216.0, 217.9, 245.3]}], "localised_orbitals": [{"eV": 0.67, "spin": "up", "filling": 1.0, "share_on_the_near_atoms": 0.77, "largest_shares": {"P94": 0.31, "P89": 0.14, "In99": 0.05, "P78": 0.05}}, {"eV": 1.78, "spin": "down", "filling": 0.0, "share_on_the_near_atoms": 0.76, "largest_shares": {"P94": 0.34, "P89": 0.11, "In99": 0.05}}, {"eV": 2.15, "spin": "up", "filling": 0.0, "share_on_the_near_atoms": 0.4, "largest_shares": {"In82": 0.08, "P94": 0.08, "In88": 0.07, "P73": 0.06}}], "included_correction_for_periodic_images_eV": -0.02, "near_atoms_angstrom": {"P94": [-0.26, -0.28, -0.44], "P89": [1.59, 1.19, 1.13], "P78": [-1.31, 1.3, -1.61], "P73": [1.32, -1.3, -1.65], "H114": [-1.57, -0.21, 3.32], "In102": [-2.87, -0.9, 2.41], "In98": [3.08, -0.42, 2.4], "In88": [-2.8, 2.83, -0.01], "In86": [-3.01, -2.62, 0.1], "In82": [2.89, -2.91, -0.24], "In84": [2.99, 2.89, -0.16], "O107": [1.58, -1.29, 3.67], "In67": [0.06, 2.96, -3.04], "In65": [-0.09, -2.97, -3.05], "In66": [2.94, 0.08, -3.11], "In70": [-2.94, -0.01, -3.13], "In99": [1.59, 2.49, 3.17], "P91": [1.29, -4.29, 1.22], "P93": [-4.29, 1.27, 1.44], "P96": [-1.33, 4.26, 1.51], "P80": [-1.6, -4.27, -1.46], "P77": [-4.44, -1.42, -1.66], "In97": [1.15, -3.31, 3.56], "In83": [-0.23, 5.85, -0.12], "O108": [-4.07, -1.92, 3.91], "O109": [-0.2, -3.37, 5.09], "P95": [-4.62, -4.31, 1.25], "O112": [2.74, -4.67, 4.03], "In104": [-3.03, 5.89, 2.29]}}, "higher_forms_without_the_electronic_search": {"HSE06": [{"eV_higher": 0.04, "net_spin_moment_mu_B": 1, "new_bonds_angstrom": {"P73–P89": 2.29, "P78–P89": 2.28, "In84–In99": 3.18, "P89–P94": 2.21, "In97–O112": 2.15, "In98–In99": 2.85, "In99–O137": 2.21, "Al143–O184": 1.77}, "broken_bonds_angstrom": {"In84–P89": 4.17, "P89–In98": 4.21, "P89–In99": 4.39, "P94–In97": 3.96, "P96–In99": 4.13, "In99–O184": 3.67, "O112–Al143": 3.03}}, {"eV_higher": 0.24, "net_spin_moment_mu_B": 1, "new_bonds_angstrom": {"P73–P94": 2.22, "P78–P94": 2.53, "In86–In102": 2.87, "P89–P94": 2.25, "In97–O112": 2.15, "Al143–O184": 1.79}, "broken_bonds_angstrom": {"In86–P94": 4.13, "P94–In97": 4.99, "P94–In102": 4.06, "In99–O184": 3.17, "O112–Al143": 2.85}}], "r²SCAN": [{"eV_higher": 0.21, "net_spin_moment_mu_B": 1, "new_bonds_angstrom": {"P73–P94": 2.26, "P78–P94": 2.37, "In86–In102": 2.87, "P89–P94": 2.27, "In97–O112": 2.15, "Al143–O184": 1.8}, "broken_bonds_angstrom": {"In86–P94": 4.09, "P94–In97": 5.11, "P94–In102": 4.05, "In99–O184": 3.13, "O112–Al143": 2.79}}, {"eV_higher": 1.13, "net_spin_moment_mu_B": 1, "new_bonds_angstrom": {"In65–In82": 3.24, "In66–In82": 3.03, "P73–P78": 2.27, "P73–P89": 2.29, "P73–P94": 2.29}, "broken_bonds_angstrom": {"In65–P73": 4.24, "In66–P73": 4.18, "P73–In82": 3.9}}, {"eV_higher": 1.25, "net_spin_moment_mu_B": 1, "new_bonds_angstrom": {"P73–P89": 2.35, "P78–P89": 2.28, "In84–In98": 3.01, "P89–P94": 2.28}, "broken_bonds_angstrom": {"In84–P89": 4.01, "P89–In98": 3.91, "P89–In99": 4.94}}, {"eV_higher": 1.99, "net_spin_moment_mu_B": 1, "new_bonds_angstrom": {"P73–P89": 2.27}, "broken_bonds_angstrom": {"P89–In99": 4.53}}]}}, {"charge": "−1", "formation_energy_eV": {"HSE06": 3.98, "HISS": 4.61, "r²SCAN": 3.77}, "in_HSE06": {"net_spin_moment_mu_B": 0, "atoms": [{"atom": "P78", "bonds_angstrom": {"P94": 2.232, "In70": 2.54, "In67": 2.589, "In88": 2.655}, "bond_angles_degrees": [99.8, 102.5, 108.8, 109.1, 113.0, 123.2], "iao_charge": -0.14, "iao_charge_in_the_clean_stack": -0.32}, {"atom": "P89", "bonds_angstrom": {"In99": 2.395, "In98": 2.517, "In84": 2.539}, "bond_angles_degrees": [84.9, 92.4, 107.8], "iao_charge": -0.33, "iao_charge_in_the_clean_stack": -0.33}, {"atom": "P94", "bonds_angstrom": {"P78": 2.232, "P73": 2.245}, "bond_angles_degrees": [110.8], "iao_charge": -0.19, "iao_charge_in_the_clean_stack": -0.35}, {"atom": "P73", "bonds_angstrom": {"P94": 2.245, "In65": 2.542, "In66": 2.583, "In82": 2.625}, "bond_angles_degrees": [96.8, 102.0, 104.1, 112.5, 115.3, 124.7], "iao_charge": -0.15, "iao_charge_in_the_clean_stack": -0.32}, {"atom": "In86", "bonds_angstrom": {"P77": 2.576, "P80": 2.693, "P95": 2.743, "In102": 2.9}, "bond_angles_degrees": [88.5, 93.7, 97.3, 101.7, 108.5, 149.1], "iao_charge": 0.17, "iao_charge_in_the_clean_stack": 0.32}, {"atom": "In97", "bonds_angstrom": {"O109": 2.051, "O107": 2.067, "O112": 2.147, "P91": 2.538}, "bond_angles_degrees": [86.0, 97.3, 106.6, 116.1, 116.3, 134.7], "iao_charge": 1.05, "iao_charge_in_the_clean_stack": 0.86}, {"atom": "In102", "bonds_angstrom": {"H114": 1.734, "O108": 2.195, "P93": 2.763, "In86": 2.9}, "bond_angles_degrees": [97.7, 100.7, 104.3, 108.5, 109.0, 135.0], "iao_charge": 0.4, "iao_charge_in_the_clean_stack": 0.58}, {"atom": "P96", "bonds_angstrom": {"In104": 2.485, "In83": 2.522, "In88": 2.56}, "bond_angles_degrees": [94.5, 100.0, 102.1], "iao_charge": -0.36, "iao_charge_in_the_clean_stack": -0.31}], "distances_across_the_defect_angstrom": {"P78–P94": 2.23, "P94–P73": 2.24, "P89–P94": 3.2, "P78–P73": 3.68, "P89–P73": 3.84, "P78–P89": 4.05}, "new_bonds_angstrom": {"P73–P94": 2.24, "P78–P94": 2.23, "In86–In102": 2.9, "In97–O112": 2.15, "In99–O137": 2.19, "Al143–O184": 1.8}, "broken_bonds_angstrom": {"In86–P94": 3.0, "P94–In97": 5.19, "P94–In102": 3.78, "P96–In99": 3.85, "In99–O184": 3.32, "O112–Al143": 2.88}, "largest_move_of_a_host_atom_angstrom": {"within 5 Å": 2.4, "beyond": 0.85}, "localised_orbitals": [{"eV": 1.14, "spin": "both", "filling": 1.0, "share_on_the_near_atoms": 0.76, "largest_shares": {"P94": 0.38, "P89": 0.07}}], "included_correction_for_periodic_images_eV": 0.06, "near_atoms_angstrom": {"P94": [-0.53, -0.54, -0.54], "P89": [1.55, 1.21, 1.16], "P78": [-1.4, 1.21, -1.61], "P73": [1.22, -1.37, -1.67], "In86": [-2.79, -2.43, -0.01], "H114": [-1.66, -0.11, 3.44], "In102": [-2.86, -0.85, 2.42], "In98": [3.08, -0.37, 2.38], "In88": [-2.81, 2.81, -0.03], "In82": [2.84, -2.89, -0.26], "In84": [2.99, 2.87, -0.11], "In67": [0.01, 2.89, -2.99], "In66": [2.88, 0.03, -3.06], "O107": [1.61, -1.28, 3.68], "In65": [-0.09, -3.02, -3.09], "In99": [1.65, 2.51, 3.17], "In70": [-3.0, 0.0, -3.17], "P91": [1.26, -4.29, 1.21], "P96": [-1.36, 4.26, 1.51], "P93": [-4.32, 1.28, 1.44], "P80": [-1.6, -4.33, -1.5], "In97": [1.16, -3.29, 3.53], "P77": [-4.46, -1.42, -1.69], "In83": [-0.24, 5.81, -0.13], "O108": [-4.06, -1.92, 3.91], "O109": [-0.19, -3.36, 5.08], "P95": [-4.52, -4.2, 1.18], "O112": [2.74, -4.65, 4.03], "In104": [-3.05, 5.93, 2.24]}}, "higher_forms_without_the_electronic_search": {"r²SCAN": [{"eV_higher": 0.07, "net_spin_moment_mu_B": 0, "new_bonds_angstrom": {"P73–P94": 2.25, "P78–P94": 2.24, "In86–In102": 2.86, "P89–P94": 2.25, "In97–O112": 2.15, "In98–In99": 2.89, "In99–O137": 2.22, "Al143–O184": 1.79}, "broken_bonds_angstrom": {"In86–P94": 3.79, "P94–In97": 5.33, "P94–In102": 4.03, "P96–In99": 4.06, "In99–O184": 3.56, "O112–Al143": 2.91}}, {"eV_higher": 0.2, "net_spin_moment_mu_B": 0, "new_bonds_angstrom": {"P78–P94": 2.33, "In97–O112": 2.15, "In99–O137": 2.21, "Al143–O184": 1.8}, "broken_bonds_angstrom": {"P94–In97": 4.77, "P96–In99": 3.79, "In99–O184": 3.34, "O112–Al143": 2.87}}, {"eV_higher": 0.52, "net_spin_moment_mu_B": 0, "new_bonds_angstrom": {"P94–P95": 2.28, "In97–O112": 2.17, "In99–O137": 2.21, "Al143–O184": 1.81}, "broken_bonds_angstrom": {"In86–P95": 3.09, "P94–In97": 4.03, "P96–In99": 3.75, "In99–O184": 3.33, "O112–Al143": 2.78}}, {"eV_higher": 0.65, "net_spin_moment_mu_B": 0, "new_bonds_angstrom": {"P73–P94": 2.27, "P78–P94": 2.36, "In86–In102": 2.87, "P89–P94": 2.24, "In97–O112": 2.15, "Al143–O184": 1.81}, "broken_bonds_angstrom": {"In86–P94": 4.14, "P94–In97": 5.17, "P94–In102": 4.1, "In99–O184": 3.12, "O112–Al143": 2.79}}, {"eV_higher": 0.75, "net_spin_moment_mu_B": 0, "new_bonds_angstrom": {"P73–P89": 2.31, "P78–P89": 2.27, "In84–In99": 2.98, "P89–P94": 2.19, "In97–O112": 2.15, "In98–In99": 2.78, "In99–O137": 2.26, "Al143–O184": 1.78}, "broken_bonds_angstrom": {"In84–P89": 4.99, "P89–In98": 5.24, "P89–In99": 5.52, "P94–In97": 3.95, "P96–In99": 4.12, "In99–O184": 3.76, "O112–Al143": 2.99}}, {"eV_higher": 0.77, "net_spin_moment_mu_B": 2, "new_bonds_angstrom": {"In97–O112": 2.28, "In99–O137": 2.21, "Al143–O184": 1.82}, "broken_bonds_angstrom": {"P94–In97": 3.06, "P96–In99": 3.73, "In99–O184": 3.31, "O112–Al143": 2.76}}, {"eV_higher": 0.95, "net_spin_moment_mu_B": 0, "new_bonds_angstrom": {"In65–In82": 2.94, "In66–In82": 2.92, "P73–P78": 2.27, "P73–P89": 2.29, "P73–P94": 2.29}, "broken_bonds_angstrom": {"In65–P73": 4.15, "In66–P73": 4.13, "P73–In82": 3.79}}, {"eV_higher": 1.12, "net_spin_moment_mu_B": 0, "new_bonds_angstrom": {"In99–O137": 2.22, "Al143–O184": 2.13}, "broken_bonds_angstrom": {"P96–In99": 3.77, "In99–O184": 3.14}}, {"eV_higher": 1.22, "net_spin_moment_mu_B": 0, "new_bonds_angstrom": {"P73–P89": 2.31}, "broken_bonds_angstrom": {"P89–In99": 4.33}}, {"eV_higher": 1.26, "net_spin_moment_mu_B": 0, "new_bonds_angstrom": {"In97–O112": 2.33, "In99–O137": 2.2, "Al143–O184": 1.82}, "broken_bonds_angstrom": {"P96–In99": 3.81, "In99–O184": 3.33, "O112–Al143": 2.75}}, {"eV_higher": 1.67, "net_spin_moment_mu_B": 0, "new_bonds_angstrom": {"P73–P89": 2.29, "P78–P89": 2.32, "In84–In98": 3.03, "P89–P94": 2.31}, "broken_bonds_angstrom": {"In84–P89": 4.06, "P89–In98": 3.96, "P89–In99": 5.03}}]}}, {"charge": "−2", "formation_energy_eV": {"HSE06": 5.78, "HISS": 6.45, "r²SCAN": 5.21}, "in_HSE06": {"net_spin_moment_mu_B": 1, "atoms": [{"atom": "P78", "bonds_angstrom": {"In67": 2.541, "In70": 2.542, "In88": 2.565}, "bond_angles_degrees": [112.9, 112.9, 115.8], "iao_charge": -0.16, "iao_charge_in_the_clean_stack": -0.32}, {"atom": "P89", "bonds_angstrom": {"In99": 2.437, "In98": 2.521, "In84": 2.524}, "bond_angles_degrees": [88.6, 96.1, 106.9], "iao_charge": -0.35, "iao_charge_in_the_clean_stack": -0.33}, {"atom": "P94", "bonds_angstrom": {"In102": 2.492, "In86": 2.513, "In97": 2.533}, "bond_angles_degrees": [101.9, 102.3, 112.7], "iao_charge": -0.4, "iao_charge_in_the_clean_stack": -0.35}, {"atom": "P73", "bonds_angstrom": {"In66": 2.499, "In65": 2.519, "In82": 2.522}, "bond_angles_degrees": [99.2, 101.6, 104.9], "iao_charge": -0.36, "iao_charge_in_the_clean_stack": -0.32}, {"atom": "P96", "bonds_angstrom": {"In104": 2.471, "In88": 2.538, "In83": 2.547}, "bond_angles_degrees": [96.2, 97.8, 103.7], "iao_charge": -0.34, "iao_charge_in_the_clean_stack": -0.31}, {"atom": "In99", "bonds_angstrom": {"O105": 2.033, "O111": 2.124, "O137": 2.23, "P89": 2.437}, "bond_angles_degrees": [83.0, 86.2, 107.5, 120.5, 122.6, 126.7], "iao_charge": 0.98, "iao_charge_in_the_clean_stack": 1.0}, {"atom": "O184", "bonds_angstrom": {"Al202": 1.687, "Al207": 1.769}, "bond_angles_degrees": [130.6], "iao_charge": -0.93, "iao_charge_in_the_clean_stack": -0.9}], "distances_across_the_defect_angstrom": {"P89–P73": 3.72, "P89–P94": 3.88, "P94–P73": 3.94, "P78–P73": 4.07, "P78–P89": 4.18, "P78–P94": 4.21}, "new_bonds_angstrom": {"In99–O137": 2.23}, "broken_bonds_angstrom": {"P96–In99": 3.66, "In99–O184": 3.07}, "largest_move_of_a_host_atom_angstrom": {"within 5 Å": 1.04, "beyond": 0.33}, "hirshfeld_spins": {"P78": 0.67}, "hyperfine_couplings_MHz": [{"atom": "P78", "isotope": "P-31", "isotropic": 261.8, "principal_values": [15.8, 17.0, 752.5]}, {"atom": "P73", "isotope": "P-31", "isotropic": 76.5, "principal_values": [61.9, 62.3, 105.3]}, {"atom": "In88", "isotope": "In-115", "isotropic": -83.1, "principal_values": [-88.0, -83.8, -77.4]}, {"atom": "P79", "isotope": "P-31", "isotropic": 42.8, "principal_values": [20.6, 21.5, 86.3]}], "localised_orbitals": [{"eV": 0.28, "spin": "up", "filling": 1.0, "share_on_the_near_atoms": 0.57, "largest_shares": {"P94": 0.32, "P73": 0.08, "P95": 0.06}}, {"eV": 0.29, "spin": "down", "filling": 1.0, "share_on_the_near_atoms": 0.39, "largest_shares": {"P94": 0.12, "P73": 0.11, "P96": 0.09, "P95": 0.07}}, {"eV": 0.42, "spin": "down", "filling": 1.0, "share_on_the_near_atoms": 0.46, "largest_shares": {"P94": 0.14, "P73": 0.12, "P96": 0.08, "P95": 0.07}}, {"eV": 0.46, "spin": "up", "filling": 1.0, "share_on_the_near_atoms": 0.34, "largest_shares": {"P73": 0.12, "P96": 0.1, "P95": 0.07, "P90": 0.06}}, {"eV": 1.53, "spin": "down", "filling": 0.0, "share_on_the_near_atoms": 0.74, "largest_shares": {"P78": 0.57}}], "included_correction_for_periodic_images_eV": 0.21, "near_atoms_angstrom": {"P89": [1.48, 1.28, 1.19], "P94": [-1.36, -1.36, 1.33], "P73": [1.36, -1.28, -1.51], "P78": [-1.54, 1.57, -1.69], "In98": [2.98, -0.36, 2.38], "In97": [0.14, -2.66, 2.9], "In86": [-2.86, -2.85, -0.03], "O107": [1.47, -1.2, 3.62], "In84": [2.98, 2.83, -0.12], "In88": [-2.86, 2.95, 0.02], "In82": [2.91, -2.9, -0.36], "In65": [0.11, -2.89, -2.98], "In102": [-2.97, -0.31, 2.92], "In66": [2.93, -0.09, -3.05], "In67": [0.08, 2.96, -3.06], "In70": [-2.92, -0.03, -3.11], "In99": [1.44, 2.62, 3.22], "P96": [-1.32, 4.32, 1.51], "H114": [-2.45, 0.74, 4.19], "O111": [0.71, 1.38, 4.79], "O105": [1.47, 4.65, 3.2], "In83": [-0.13, 5.87, -0.12], "O137": [3.24, 2.75, 4.53], "Al202": [0.4, 2.31, 6.23], "O184": [0.06, 3.87, 5.66], "In104": [-3.04, 5.91, 2.29], "Al207": [-0.89, 5.17, 6.38]}}, "change of HSE06's formation energy in a cell of twice the area, eV": 0.02}, {"charge": "−3", "formation_energy_eV": {"HSE06": 6.86, "HISS": 7.85, "r²SCAN": 6.05}, "in_HSE06": {"net_spin_moment_mu_B": 0, "atoms": [{"atom": "P78", "bonds_angstrom": {"In70": 2.502, "In67": 2.503, "In88": 2.522}, "bond_angles_degrees": [102.7, 102.8, 105.4], "iao_charge": -0.35, "iao_charge_in_the_clean_stack": -0.32}, {"atom": "P89", "bonds_angstrom": {"In99": 2.433, "In98": 2.514, "In84": 2.532}, "bond_angles_degrees": [88.9, 95.9, 107.1], "iao_charge": -0.33, "iao_charge_in_the_clean_stack": -0.33}, {"atom": "P94", "bonds_angstrom": {"In102": 2.49, "In86": 2.518, "In97": 2.52}, "bond_angles_degrees": [102.0, 103.0, 113.5], "iao_charge": -0.39, "iao_charge_in_the_clean_stack": -0.35}, {"atom": "P73", "bonds_angstrom": {"In66": 2.497, "In82": 2.504, "In65": 2.517}, "bond_angles_degrees": [100.0, 102.4, 104.2], "iao_charge": -0.35, "iao_charge_in_the_clean_stack": -0.32}, {"atom": "P96", "bonds_angstrom": {"In104": 2.462, "In83": 2.541, "In88": 2.568}, "bond_angles_degrees": [97.7, 99.4, 102.4], "iao_charge": -0.36, "iao_charge_in_the_clean_stack": -0.31}, {"atom": "In99", "bonds_angstrom": {"O105": 2.032, "O111": 2.135, "O137": 2.243, "P89": 2.433}, "bond_angles_degrees": [82.3, 85.6, 107.3, 120.5, 123.6, 126.4], "iao_charge": 0.97, "iao_charge_in_the_clean_stack": 1.0}, {"atom": "O184", "bonds_angstrom": {"Al202": 1.68, "Al207": 1.759}, "bond_angles_degrees": [132.2], "iao_charge": -0.94, "iao_charge_in_the_clean_stack": -0.9}], "distances_across_the_defect_angstrom": {"P89–P73": 3.7, "P78–P73": 3.76, "P78–P89": 3.82, "P89–P94": 3.88, "P78–P94": 3.88, "P94–P73": 3.93}, "new_bonds_angstrom": {"In99–O137": 2.24}, "broken_bonds_angstrom": {"P96–In99": 3.68, "In99–O184": 3.09}, "largest_move_of_a_host_atom_angstrom": {"within 5 Å": 1.04, "beyond": 0.33}, "localised_orbitals": [{"eV": 0.14, "spin": "both", "filling": 1.0, "share_on_the_near_atoms": 0.36, "largest_shares": {"P89": 0.1, "P73": 0.05, "P77": 0.05, "P94": 0.04}}, {"eV": 0.35, "spin": "both", "filling": 1.0, "share_on_the_near_atoms": 0.38, "largest_shares": {"P78": 0.09, "P94": 0.08, "P89": 0.07, "P80": 0.05}}, {"eV": 0.63, "spin": "both", "filling": 1.0, "share_on_the_near_atoms": 0.64, "largest_shares": {"P94": 0.33, "P78": 0.07, "P95": 0.05}}, {"eV": 0.92, "spin": "both", "filling": 1.0, "share_on_the_near_atoms": 0.56, "largest_shares": {"P78": 0.23, "P73": 0.15, "P79": 0.07, "P76": 0.06}}], "included_correction_for_periodic_images_eV": 0.45, "near_atoms_angstrom": {"P89": [1.47, 1.26, 1.18], "P78": [-1.3, 1.33, -1.44], "P94": [-1.36, -1.38, 1.34], "P73": [1.39, -1.3, -1.48], "In98": [2.98, -0.37, 2.36], "In97": [0.14, -2.68, 2.89], "In88": [-2.78, 2.89, -0.12], "In86": [-2.87, -2.84, -0.05], "In84": [2.95, 2.83, -0.15], "O107": [1.48, -1.22, 3.62], "In65": [0.1, -2.86, -2.97], "In67": [-0.07, 2.88, -2.96], "In70": [-2.84, 0.12, -3.01], "In102": [-2.97, -0.3, 2.89], "In82": [2.94, -2.93, -0.38], "In66": [2.91, -0.08, -3.04], "In99": [1.43, 2.61, 3.2], "P96": [-1.34, 4.3, 1.47], "H114": [-2.46, 0.72, 4.19], "O111": [0.72, 1.37, 4.79], "O105": [1.49, 4.64, 3.2], "In83": [-0.13, 5.86, -0.13], "O137": [3.24, 2.74, 4.53], "Al202": [0.4, 2.29, 6.23], "O184": [0.05, 3.84, 5.68], "In104": [-3.05, 5.89, 2.26], "Al207": [-0.88, 5.16, 6.38]}}, "change of HSE06's formation energy in a cell of twice the area, eV": -0.06}], "to_add_to_HSE06's_formation_energies_eV": {"with In from InP that is in equilibrium with the element P": -0.67}, "agreement_of_the_functionals": {"formation_energies_of_one_sign": "5 of 5"}, "run_times": ["r²SCAN relaxation in our DFT code (262 atoms): 101 s on 16 vCPUs (AMD EPYC).", "search of the defect's forms with the learned potential PET-MAD, 2 runs (261 atoms): 375 to 637 s each on 16 vCPUs (AMD EPYC).", "r²SCAN single point with a search for lower states in our DFT code (262 atoms): 168 s on 16 vCPUs (AMD EPYC).", "r²SCAN rough single points on the proposed forms in our DFT code, 4 runs (261 atoms): 182 to 231 s each on 16 vCPUs (AMD EPYC 9755, Intel Xeon 6975P-C).", "r²SCAN relaxation in our DFT code, 50 runs (261 to 262 atoms): 13 to 41 s each on one H100.", "relaxations with a learned potential, and not DFT, 10 runs (261 atoms): 6 to 16 s each on one shared H100.", "r²SCAN single point with a search for lower states in our DFT code, 5 runs (261 atoms): 15 to 21 s each on one H100.", "HSE06 relaxation in our DFT code (262 atoms): 233 s on 32 vCPUs (AMD EPYC).", "HSE06 single point with a search for lower states in our DFT code (262 atoms): 54 s on one H200.", "HSE06 relaxation in our DFT code, 15 runs (261 to 523 atoms): 20 to 133 s each on one H100.", "HSE06 single point with a search for lower states in our DFT code, 12 runs (261 atoms): 46 to 71 s each on one H100.", "HISS single point with a search for lower states in our DFT code, 5 runs (261 atoms): 62 to 84 s each on one H100.", "HISS single point with a search for lower states in our DFT code (262 atoms): 61 s on one H200.", "TASK single point with a search for lower states in our DFT code, 5 runs (261 atoms): 14 to 17 s each on one H100.", "TASK single point with a search for lower states in our DFT code (262 atoms): 163 s on 16 vCPUs (AMD EPYC).", "HSE06 relaxation in our DFT code (524 atoms): 54 s on one H200."]}